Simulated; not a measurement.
{"material": "amorphous Ti₀.₆Al₀.₄O₁.₈ on monolayer MoS₂", "family": "amorphous insulators on monolayer channels", "design": {"channel": "MoS2", "host": "Ti", "guest": "Al", "share": 0.4, "nitrogen": 0}, "what": "one periodic stack of amorphous Ti₀.₆Al₀.₄O₁.₈ and monolayer MoS₂, with two interfaces", "formula": "Al18Mo12Ti27H8O85S24", "method": "A stack is periodic, with one perfect trigonal prismatic sheet of 12 formula units between the two faces of a film of the insulator. The film was melted and quenched alone by the learned potential PET-MAD, with every mass set to 25 u, and four hydrogens on each face, which extra anions balance (two H₂O in an oxide). Restraints kept it within 21 Å, the anions apart, and each hydrogen on an anion near its face. That potential, with D3's dispersion, laid the sheet on the film and set the stack's height. Then r²SCAN+rVV10 relaxed its atoms for up to about eight steps at Γ, and r²SCAN at one other k-point lined up the sheet and the film's middle by the potentials at their atoms. The insulator's edges are medians over 6 cells of the glass alone, which PET-MAD quenched and r²SCAN relaxed. They are from PBE0 with 1/ε∞ of exact exchange, in one snapshot of PET-MAD's zero-point and 300 K vibrations. The sheet is cut from the 2H crystal, as r²SCAN+rVV10 relaxes that. Its edges are the free sheet's in HSE06, each moved as spin–orbit coupling moves r²SCAN's. The code is our DFT code, but for the crystal, the spin–orbit shifts and the glass's ε∞, which are VASP's.", "check_against_measurements": {"summary": "This method failed its check, against 20 barriers for holes by photoemission on MoS₂ and WS₂ of one or more layers. A change of insulator was 1.31 eV off (root mean square), where 0.5 was allowed and predicting no change gives 1.28. The values were 1.0 eV off, and the worst, one each of TiO₂ and ZnO, 2.5 eV. Three changes of channel on silica were 0.95 eV off, against 0.57. Six conduction edges by internal photoemission were from 0.4 eV too low to 1.4 eV too high. These figures are from before hydrogen was tethered to the anions in the melt. The channel's gap, which the barrier for electrons subtracts, is unchecked, as are the density, the permittivity and the bonds.", "properties": {}}, "caveats": ["The barriers rest on the dipoles of the film's faces, which the potential and the assumed amount of hydrogen set, and the standard errors leave that out. The potential feels no long-range field, and nothing keeps a film unpolarised. So a stack's barriers are for the film's middle, between faces whose own can differ by 2 eV. An insulator that is grown on a sheet may meet it quite differently, and its screening of the sheet's gap isn't included.", "A stack has a gap if r²SCAN gives it over 0.3 eV at its one k-point. The others are averaged in, and the mean is unsound if they are the majority.", "By our own rule, a cell is partly crystallised if its cations' strongest Bragg peak is over half a perfect crystal's. Glassy ones have 0.15 to 0.4 of it, and some lie between.", "The hybrid's gaps of these glasses can miss those of real films by about 2 eV either way. Silica's is 9.9 eV against a measured 8.9 (Afanas'ev and Stesmans, 2000).", "The quick quench leaves defects in some films, such as molecules of water, or silicon with under four anions."], "against_photoemission": "This very pair wasn't compared. In the check's TiO₂ on monolayer MoS₂, the barrier for holes is within 0.1 eV of one group's measured value. In the check's TiO₂ on multilayer MoS₂, the barrier for holes is 2.49 eV above one group's measured value. Those two groups' measurements conflict by about 2.5 eV, once the calculated change with thickness is allowed for. This design may miss by another amount.", "this_stack": {"electron_barrier_ev": 1.348, "hole_barrier_ev": 1.909, "r2scan_gap_at_one_k_point_ev": 2.124}, "mean_of_all_stacks": {"electron_barrier_ev": 0.74, "hole_barrier_ev": 2.517, "percent_with_a_gap": 100.0}, "partly_crystallised": false, "strongest_bragg_peak_of_the_cations": 0.223, "closest_pair_across_without_hydrogen": {"atoms": "S–O", "angstrom": 2.96}, "hydrogens_on_no_anion": 0, "quench_ps": 14.1, "structure_from_learned_potential": {"lattice_angstrom": [[11.0, 0.0, 0.0], [-5.5, 9.526, 0.0], [0.0, 0.0, 26.351]], "sites_fractional": [["Mo", 0.166, 0.6536, 0.056], ["S", 0.8311, 0.3203, 0.997], ["S", 0.8313, 0.3204, 0.1151], ["Mo", 0.3327, 0.9881, 0.0563], ["S", 0.9979, 0.653, 0.9977], ["S", 0.9995, 0.6541, 0.1145], ["Mo", 0.165, 0.1551, 0.0563], ["S", 0.8319, 0.8213, 0.997], ["S", 0.8312, 0.8221, 0.1149], ["Mo", 0.3309, 0.4873, 0.0559], ["S", 0.9987, 0.1543, 0.9971], ["S", 0.9979, 0.1546, 0.1151], ["Mo", 0.4984, 0.8214, 0.056], ["S", 0.1644, 0.4869, 0.9967], ["S", 0.1642, 0.4867, 0.115], ["Mo", 0.4975, 0.3201, 0.0555], ["S", 0.1668, 0.9893, 0.9982], ["S", 0.1652, 0.9883, 0.1151], ["Mo", 0.665, 0.6544, 0.056], ["S", 0.3309, 0.3208, 0.9969], ["S", 0.332, 0.3216, 0.115], ["Mo", 0.8316, 0.9879, 0.0558], ["S", 0.4983, 0.6548, 0.9969], ["S", 0.4982, 0.6548, 0.115], ["Mo", 0.6646, 0.1538, 0.056], ["S", 0.3319, 0.8214, 0.9971], ["S", 0.332, 0.821, 0.1151], ["Mo", 0.83, 0.486, 0.0562], ["S", 0.4984, 0.1538, 0.9968], ["S", 0.4988, 0.1553, 0.115], ["Mo", 0.998, 0.8215, 0.0562], ["S", 0.6648, 0.4876, 0.9968], ["S", 0.6625, 0.4861, 0.1146], ["Mo", 0.998, 0.3204, 0.0559], ["S", 0.6648, 0.9875, 0.9969], ["S", 0.665, 0.9878, 0.1149], ["O", 0.2576, 0.8535, 0.8446], ["Al", 0.2371, 0.9828, 0.8031], ["O", 0.3379, 0.6041, 0.8493], ["O", 0.6458, 0.41, 0.3971], ["Al", 0.6773, 0.4385, 0.4618], ["O", 0.0965, 0.042, 0.565], ["Ti", 0.2458, 0.6699, 0.8143], ["Ti", 0.3688, 0.0706, 0.3622], ["O", 0.2294, 0.5515, 0.2315], ["O", 0.8509, 0.3899, 0.7496], ["O", 0.8579, 0.5591, 0.4662], ["O", 0.6759, 0.391, 0.6657], ["O", 0.5991, 0.6417, 0.4039], ["O", 0.1867, 0.6391, 0.5241], ["Al", 0.5802, 0.6664, 0.3372], ["Al", 0.1502, 0.4977, 0.2898], ["Al", 0.4414, 0.5464, 0.8215], ["O", 0.8191, 0.6032, 0.8354], ["Ti", 0.4623, 0.9444, 0.7362], ["O", 0.3587, 0.8321, 0.6759], ["O", 0.9719, 0.6959, 0.2918], ["O", 0.0244, 0.2784, 0.779], ["O", 0.9332, 0.1454, 0.59], ["O", 0.1444, 0.0959, 0.4189], ["O", 0.9746, 0.36, 0.2859], ["Al", 0.447, 0.415, 0.5447], ["Al", 0.681, 0.3135, 0.7243], ["O", 0.7296, 0.7211, 0.2957], ["O", 0.3986, 0.114, 0.4301], ["O", 0.5439, 0.156, 0.3338], ["Al", 0.3333, 0.7099, 0.3658], ["O", 0.5874, 0.3493, 0.7718], ["Ti", 0.0672, 0.8664, 0.5628], ["O", 0.6431, 0.967, 0.6365], ["Ti", 0.7026, 0.7912, 0.7354], ["O", 0.4135, 0.8977, 0.362], ["Ti", 0.5712, 0.0912, 0.485], ["O", 0.3085, 0.259, 0.5062], ["O", 0.0548, 0.7314, 0.6942], ["Ti", 0.0867, 0.7595, 0.3424], ["Al", 0.4471, 0.5774, 0.4541], ["O", 0.7835, 0.257, 0.6005], ["O", 0.3206, 0.3923, 0.788], ["O", 0.2126, 0.1278, 0.7789], ["O", 0.303, 0.335, 0.5934], ["Ti", 0.9782, 0.236, 0.3299], ["Ti", 0.7179, 0.7164, 0.5352], ["O", 0.601, 0.6578, 0.7888], ["Al", 0.7323, 0.0744, 0.6898], ["O", 0.7643, 0.6082, 0.734], ["Ti", 0.6999, 0.817, 0.431], ["O", 0.6425, 0.8587, 0.3605], ["O", 0.3514, 0.413, 0.4176], ["O", 0.5177, 0.4459, 0.8445], ["O", 0.3613, 0.2389, 0.3534], ["O", 0.5658, 0.6017, 0.5812], ["O", 0.2122, 0.8588, 0.5965], ["Ti", 0.749, 0.0663, 0.5745], ["O", 0.0137, 0.8216, 0.9017], ["O", 0.7107, 0.8627, 0.5678], ["O", 0.1749, 0.6439, 0.3302], ["O", 0.4023, 0.6197, 0.3341], ["O", 0.0722, 0.5922, 0.8461], ["O", 0.445, 0.1018, 0.6379], ["O", 0.1236, 0.7299, 0.4162], ["O", 0.0443, 0.4848, 0.6599], ["O", 0.1732, 0.3249, 0.6928], ["O", 0.6682, 0.935, 0.7344], ["O", 0.5821, 0.7594, 0.4825], ["Ti", 0.3976, 0.9338, 0.6092], ["Ti", 0.3104, 0.225, 0.4379], ["O", 0.3569, 0.5178, 0.5165], ["O", 0.7527, 0.0982, 0.5051], ["O", 0.578, 0.0574, 0.8173], ["Al", 0.0025, 0.9923, 0.3794], ["O", 0.8755, 0.7393, 0.5688], ["Ti", 0.6013, 0.2488, 0.6077], ["Ti", 0.2526, 0.753, 0.4693], ["Ti", 0.2687, 0.5659, 0.5632], ["O", 0.3997, 0.9169, 0.4832], ["Ti", 0.6107, 0.0111, 0.3585], ["O", 0.3487, 0.5833, 0.6342], ["Al", 0.3452, 0.4101, 0.3488], ["O", 0.1814, 0.3706, 0.3252], ["O", 0.2032, 0.9418, 0.3305], ["O", 0.3483, 0.0026, 0.7523], ["O", 0.9566, 0.8112, 0.3839], ["Ti", 0.1687, 0.6646, 0.6852], ["Ti", 0.999, 0.707, 0.8499], ["O", 0.6602, 0.0732, 0.4214], ["O", 0.642, 0.7038, 0.6729], ["O", 0.1583, 0.578, 0.747], ["O", 0.4007, 0.793, 0.7756], ["Ti", 0.5836, 0.3563, 0.3357], ["Ti", 0.8939, 0.1581, 0.4511], ["Ti", 0.165, 0.2575, 0.7555], ["O", 0.8894, 0.8813, 0.7319], ["Ti", 0.9967, 0.3822, 0.7291], ["O", 0.4594, 0.4299, 0.6896], ["Al", 0.6355, 0.5288, 0.6803], ["O", 0.5134, 0.4809, 0.32], ["O", 0.3379, 0.6652, 0.431], ["Ti", 0.1345, 0.2212, 0.5518], ["Ti", 0.5511, 0.749, 0.6138], ["Ti", 0.4127, 0.276, 0.8064], ["O", 0.8719, 0.9977, 0.4216], ["O", 0.7612, 0.1226, 0.3121], ["O", 0.624, 0.1358, 0.714], ["O", 0.7193, 0.4429, 0.2907], ["O", 0.9497, 0.2707, 0.3972], ["O", 0.109, 0.3932, 0.578], ["O", 0.9863, 0.0732, 0.3258], ["O", 0.4249, 0.7801, 0.5788], ["O", 0.0606, 0.8259, 0.7909], ["Al", 0.9476, 0.759, 0.7363], ["Ti", 0.965, 0.7344, 0.4493], ["Al", 0.6727, 0.5336, 0.7972], ["O", 0.632, 0.2712, 0.4857], ["O", 0.553, 0.0691, 0.5609], ["O", 0.0429, 0.2191, 0.493], ["Al", 0.9617, 0.3153, 0.621], ["O", 0.3748, 0.1297, 0.8438], ["O", 0.1015, 0.8311, 0.4991], ["Al", 0.8014, 0.6137, 0.2681], ["O", 0.8988, 0.2227, 0.6833], ["O", 0.5517, 0.3461, 0.5721], ["O", 0.8232, 0.7811, 0.4727], ["O", 0.5805, 0.5115, 0.493], ["O", 0.8012, 0.644, 0.2041], ["Al", 0.3242, 0.4161, 0.6535], ["H", 0.7949, 0.8209, 0.2938], ["H", 0.3248, 0.626, 0.23], ["H", 0.8798, 0.648, 0.1867], ["H", 0.754, 0.1966, 0.2948], ["H", 0.0906, 0.8764, 0.9245], ["H", 0.6821, 0.1228, 0.816], ["H", 0.3331, 0.9012, 0.8687], ["H", 0.5385, 0.109, 0.8312]]}, "structure_after_r2scan": {"lattice_angstrom": [[11.0, 0.0, 0.0], [-5.5, 9.526, 0.0], [0.0, 0.0, 26.351]], "sites_fractional": [["Mo", 0.1734, 0.6571, 0.0355], ["S", 0.8402, 0.3235, 0.9766], ["S", 0.8407, 0.3251, 0.0953], ["Mo", 0.342, 0.9909, 0.037], ["S", 0.0059, 0.658, 0.9756], ["S", 0.0062, 0.6563, 0.0949], ["Mo", 0.1739, 0.1592, 0.0372], ["S", 0.8404, 0.8243, 0.977], ["S", 0.8399, 0.8238, 0.0957], ["Mo", 0.3404, 0.4913, 0.0361], ["S", 0.0078, 0.1576, 0.9772], ["S", 0.0065, 0.1584, 0.0959], ["Mo", 0.5074, 0.8238, 0.0361], ["S", 0.1739, 0.4905, 0.9765], ["S", 0.1736, 0.4914, 0.0952], ["Mo", 0.5069, 0.324, 0.0361], ["S", 0.1761, 0.9937, 0.9795], ["S", 0.1738, 0.9908, 0.096], ["Mo", 0.6738, 0.6572, 0.0361], ["S", 0.3397, 0.324, 0.9771], ["S", 0.3415, 0.3259, 0.0958], ["Mo", 0.8408, 0.9909, 0.0363], ["S", 0.5074, 0.6574, 0.9767], ["S", 0.5074, 0.6574, 0.0955], ["Mo", 0.6742, 0.1577, 0.0363], ["S", 0.3411, 0.8248, 0.9769], ["S", 0.3401, 0.8224, 0.0955], ["Mo", 0.8394, 0.4902, 0.0355], ["S", 0.5076, 0.1571, 0.9771], ["S", 0.5083, 0.1584, 0.0958], ["Mo", 0.0063, 0.824, 0.0364], ["S", 0.6725, 0.4901, 0.9764], ["S", 0.6736, 0.4903, 0.0951], ["Mo", 0.0072, 0.3246, 0.036], ["S", 0.6743, 0.991, 0.977], ["S", 0.6738, 0.9906, 0.0954], ["O", 0.2672, 0.834, 0.8505], ["Al", 0.2079, 0.9553, 0.8214], ["O", 0.3473, 0.6038, 0.8504], ["O", 0.6289, 0.4119, 0.406], ["Al", 0.6851, 0.4439, 0.4682], ["O", 0.098, 0.0536, 0.564], ["Ti", 0.2336, 0.6499, 0.82], ["Ti", 0.3692, 0.0843, 0.367], ["O", 0.2272, 0.5615, 0.2345], ["O", 0.8339, 0.3688, 0.7597], ["O", 0.866, 0.5651, 0.465], ["O", 0.6678, 0.376, 0.6728], ["O", 0.5928, 0.6499, 0.4089], ["O", 0.2013, 0.652, 0.5317], ["Al", 0.5777, 0.6774, 0.3417], ["Al", 0.148, 0.5083, 0.2926], ["Al", 0.44, 0.5315, 0.8239], ["O", 0.8116, 0.5823, 0.8451], ["Ti", 0.4312, 0.9381, 0.7419], ["O", 0.3595, 0.8429, 0.6777], ["O", 0.9726, 0.7205, 0.2915], ["O", 0.0076, 0.2454, 0.7856], ["O", 0.9402, 0.1522, 0.5958], ["O", 0.1436, 0.1079, 0.424], ["O", 0.9723, 0.3707, 0.2888], ["Al", 0.4502, 0.4272, 0.5502], ["Al", 0.668, 0.2949, 0.7314], ["O", 0.725, 0.7322, 0.2988], ["O", 0.3953, 0.1231, 0.435], ["O", 0.5448, 0.1713, 0.339], ["Al", 0.3258, 0.722, 0.3697], ["O", 0.5713, 0.3298, 0.7777], ["Ti", 0.0702, 0.8797, 0.5646], ["O", 0.6546, 0.9695, 0.6431], ["Ti", 0.7234, 0.7807, 0.7415], ["O", 0.4153, 0.9104, 0.3659], ["Ti", 0.5772, 0.0968, 0.4916], ["O", 0.3138, 0.2752, 0.511], ["O", 0.0758, 0.7062, 0.7001], ["Ti", 0.0848, 0.7738, 0.3431], ["Al", 0.431, 0.5946, 0.4565], ["O", 0.7864, 0.2599, 0.6054], ["O", 0.3152, 0.374, 0.7932], ["O", 0.1933, 0.1067, 0.7973], ["O", 0.3028, 0.3635, 0.5975], ["Ti", 0.977, 0.2481, 0.3333], ["Ti", 0.722, 0.713, 0.538], ["O", 0.6023, 0.6385, 0.7918], ["Al", 0.7258, 0.0581, 0.7005], ["O", 0.7667, 0.5877, 0.7399], ["Ti", 0.6987, 0.8235, 0.4361], ["O", 0.6435, 0.8695, 0.3657], ["O", 0.3474, 0.4267, 0.4225], ["O", 0.5111, 0.4305, 0.8514], ["O", 0.3591, 0.2512, 0.3592], ["O", 0.5649, 0.6101, 0.5871], ["O", 0.2163, 0.8782, 0.5969], ["Ti", 0.7556, 0.0766, 0.5808], ["O", 0.0575, 0.8795, 0.8784], ["O", 0.7202, 0.8708, 0.5711], ["O", 0.1713, 0.6562, 0.3321], ["O", 0.3991, 0.6313, 0.3406], ["O", 0.0664, 0.5717, 0.8569], ["O", 0.4488, 0.1026, 0.6439], ["O", 0.1285, 0.7458, 0.4181], ["O", 0.0388, 0.4609, 0.674], ["O", 0.1687, 0.2894, 0.6996], ["O", 0.689, 0.923, 0.7433], ["O", 0.5787, 0.767, 0.4865], ["Ti", 0.3955, 0.9334, 0.614], ["Ti", 0.3116, 0.2378, 0.442], ["O", 0.3627, 0.5302, 0.5206], ["O", 0.7557, 0.1024, 0.5108], ["O", 0.5366, 0.0035, 0.8197], ["Al", 0.0021, 0.0057, 0.3841], ["O", 0.8799, 0.7427, 0.5721], ["Ti", 0.5992, 0.2476, 0.6118], ["Ti", 0.2484, 0.7663, 0.4765], ["Ti", 0.2726, 0.5688, 0.5719], ["O", 0.4023, 0.9254, 0.4892], ["Ti", 0.611, 0.0202, 0.3636], ["O", 0.3033, 0.5737, 0.6524], ["Al", 0.343, 0.4234, 0.3538], ["O", 0.1792, 0.3831, 0.3293], ["O", 0.2048, 0.9559, 0.3342], ["O", 0.3178, 0.989, 0.7631], ["O", 0.9563, 0.824, 0.3868], ["Ti", 0.1973, 0.6407, 0.6989], ["Ti", 0.9915, 0.6838, 0.8583], ["O", 0.6618, 0.0839, 0.427], ["O", 0.6625, 0.7042, 0.6772], ["O", 0.1453, 0.5313, 0.76], ["O", 0.3544, 0.7585, 0.765], ["Ti", 0.5837, 0.3703, 0.3421], ["Ti", 0.8924, 0.1686, 0.4549], ["Ti", 0.1538, 0.2325, 0.7643], ["O", 0.9096, 0.8579, 0.7373], ["Ti", 0.9787, 0.3573, 0.7386], ["O", 0.4599, 0.4392, 0.6925], ["Al", 0.636, 0.5209, 0.6861], ["O", 0.5109, 0.492, 0.3248], ["O", 0.3292, 0.6777, 0.4352], ["Ti", 0.1344, 0.2372, 0.5545], ["Ti", 0.5816, 0.7702, 0.6184], ["Ti", 0.4012, 0.2544, 0.8176], ["O", 0.8711, 0.0072, 0.4269], ["O", 0.759, 0.1321, 0.3167], ["O", 0.6107, 0.1142, 0.7238], ["O", 0.7279, 0.4645, 0.3011], ["O", 0.9464, 0.2799, 0.4008], ["O", 0.1011, 0.4011, 0.582], ["O", 0.985, 0.0854, 0.3304], ["O", 0.4316, 0.7748, 0.5898], ["O", 0.0581, 0.7735, 0.7959], ["Al", 0.9575, 0.7264, 0.7389], ["Ti", 0.9687, 0.7431, 0.4502], ["Al", 0.668, 0.5132, 0.8038], ["O", 0.6395, 0.2778, 0.4937], ["O", 0.5574, 0.0691, 0.5671], ["O", 0.0446, 0.235, 0.4963], ["Al", 0.9619, 0.3151, 0.6293], ["O", 0.3724, 0.1107, 0.8548], ["O", 0.1047, 0.8349, 0.5015], ["Al", 0.7981, 0.6265, 0.2707], ["O", 0.8864, 0.2071, 0.6896], ["O", 0.5396, 0.3442, 0.5807], ["O", 0.8246, 0.7869, 0.4767], ["O", 0.6056, 0.5232, 0.505], ["O", 0.7796, 0.6323, 0.2062], ["Al", 0.3121, 0.4146, 0.6628], ["H", 0.7897, 0.8322, 0.2963], ["H", 0.32, 0.6401, 0.2316], ["H", 0.85, 0.6312, 0.1851], ["H", 0.748, 0.201, 0.2973], ["H", 0.0981, 0.9252, 0.9107], ["H", 0.6375, 0.0574, 0.819], ["H", 0.3387, 0.8751, 0.8763], ["H", 0.5009, 0.0584, 0.8372]]}, "definitions": "The barrier for holes is the channel's valence edge less the insulator's, and that for electrons is the insulator's conduction edge less the channel's. By our own rule, the glass's valence edge passes over one filled level for every 20 anions, which in oxides usually puts it 0.2 to 0.7 eV under the highest, and with nitrogen can put it further. Its conduction edge passes over up to as many empty levels that are spread over fewer than ten atoms.", "run_times": ["r²SCAN and HSE06 on the channel in our DFT code, 2 runs (3 to 12 atoms): 8 to 30 s each on 16 vCPUs (AMD EPYC, Intel Xeon).", "melt, quench and vibrations of the glass with PET-MAD, 6 runs (112 atoms): 2,667 to 2,996 s each on 4 vCPUs (AMD EPYC).", "r²SCAN relaxation of the glass in our DFT code, 6 runs (112 atoms): 187 to 575 s each on 16 vCPUs (AMD EPYC, Intel Xeon).", "levels of the glass in our DFT code, once with HSE06 and twice with dielectric-dependent PBE0, 6 runs (112 atoms): 313 to 1,207 s each on 16 vCPUs (AMD EPYC, Intel Xeon).", "melt and quench of the film with PET-MAD, 16 runs (138 atoms): 1,746 to 2,521 s each on 4 vCPUs (AMD EPYC).", "relaxation of the sheet on the film with PET-MAD and D3, 16 runs (174 atoms): 382 to 803 s each on 4 vCPUs (AMD EPYC).", "r²SCAN+rVV10 relaxation of the stack in our DFT code, 16 runs (174 atoms): 87 to 188 s each on 16 vCPUs (AMD EPYC, Intel Xeon)."]}